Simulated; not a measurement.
{"formula": "YZr3Zn8", "space_group": "P3m1", "property": "magnetic ground state among collinear orders", "method": {"name": "r²SCAN", "program": "dft", "known_error": "On metals with no moment on V to Ni or in an f shell in our tests, it told rightly whether a magnet has a net moment or is an antiferromagnet in 4 of 7, gave moments to 7 of 18 that have no magnetic order, and made weak magnets' moments several times too large. Its competing phases and elements may have used any of our builds. Put on one zero, their energies agreed within 0.13 meV per atom in nine of ten, but about one magnetic run in fifty ended in another state."}, "notes": ["The moments are spins alone, and a site's is that within a sphere whose radius is about 0.4 of its atom's shortest bond.", "A label such as Zr1 counts that element's sites, in the structure's order.", "The polarisation is averaged over about 0.1 eV.", "r²SCAN can give a metal moments that are too large, or that the real one lacks, and can choose the wrong order."], "caution": "Some of these results are doubtful; see the notes after them.", "values": {"magnetic_order": "ferromagnetic", "kind_of_order_is_decided_in_this_method": true, "net_moment_μB_per_formula_unit": 4.59, "magnetisation_T": 0.26, "site_moments_μB": {"Y": 0.34, "Zr1": 0.78, "Zr2": 0.76, "Zr3": 0.79}, "spin_polarisation_at_fermi_level_percent": 5, "list_of_orders": [{"order": "parallel spins", "energy_meV_per_magnetic_atom": 0}, {"order": "parallel spins (no moment on Y and 0.7 μB on only 2/3 of the Zr)", "energy_meV_per_magnetic_atom": 26}, {"order": "spins opposed in none of the Zr2–Zr3 pairs at 3.07 Å, none of the Zr1–Zr2 pairs at 3.21 Å and all of the Zr1–Zr3 pairs at 5.39 Å (0.1 μB on Y)", "energy_meV_per_magnetic_atom": 27}, {"order": "spins opposed in all of the Zr2–Zr3 pairs at 3.07 Å, none of the Zr1–Zr2 pairs at 3.21 Å, none of the Y–Zr3 pairs at 3.29 Å and none of the Zr1–Zr3 pairs at 5.39 Å (0.2 to 0.8 μB on Zr)", "energy_meV_per_magnetic_atom": 31}]}, "structure": {"cell": {"a": 5.293, "c": 8.502}, "sites": [["Y", "1a", 0, 0, 0], ["Zr", "1a", 0, 0, 0.3781], ["Zr", "1b", "1/3", "2/3", 0.4965], ["Zr", "1b", "1/3", "2/3", 0.8567], ["Zn", "1c", "2/3", "1/3", 0.4321], ["Zn", "1c", "2/3", "1/3", 0.9314], ["Zn", "3d", 0.4956, 0.5044, 0.1867], ["Zn", "3d", 0.8361, 0.1639, 0.6805]], "relaxed_in": "r²SCAN", "starting_structure": "a calculated one from the Alexandria database"}, "ground_state": {"method": "r²SCAN", "program": "dft", "energy_above_hull_meV_per_atom": 57}, "notes_on_the_results": {"notes": ["By their coarse meshes of k-points, the list's energies can be several meV off.", "This is the lowest state found from 34 collinear starts. The list's distances and energies, per Zr, are from rougher runs with fewer k-points, on the structure relaxed from parallel spins. With the two compared states relaxed and with the full k-points, the best other state (spins opposed in none of the Zr2–Zr3 pairs at 3.07 Å, 1/3 of Zr1–Zr2 at 3.21 Å and 2/3 of Zr1–Zr3 at 5.39 Å) lies 21 meV per Zr higher. The list leaves out further states, from +30 up."]}}